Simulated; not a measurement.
{"material": "amorphous SiO₂/largely crystalline HfO₂ with an oxide layer of 50% Lu and 50% Nb", "family": "dipole layers between amorphous silica and largely crystalline hafnia", "design": {"dopant": "Nb", "codopant": "Lu", "share": 50}, "added_cations_1e14_per_cm2": {"Lu": 3.63, "Nb": 3.63}, "method": "Learned potentials made this structure. NEP89 quenched the two films, and PET-MAD relaxed them, and then, with every mass set to 25 u, melted the middle of the stack at 5000 K, held it at 3200 K for 4.5 ps, cooled it to 1400 K in 9 ps and then to 100 K, and relaxed it. r²SCAN at 500 eV (PAW, Γ point, dipole correction) then relaxed it for up to 12 steps, towards 0.12 eV/Å. Atoms tagged 0 stayed where the potentials put them, and those tagged 2 moved as one body. The undoped stacks' and crystalline oxides' values were calculated beforehand in the DFT code, with the same PAW files. A threshold shift is the vacuum step of a blank, which is the same stack with a layer of HfO₂, less this stack's.", "check_against_measurements": "This method missed its check: for six elements, differences between mean shifts were 0.32 V off, where 0.25 was allowed and predicting no change gives 0.44. That supports a large change's direction, and not its size. The other quantities are unchecked. No measured shift was compared for Lu. No measured shift was compared for Nb.", "limits": "There is no silicon channel, gate metal or fixed charge, and the layer was put at the interface by hand. The potentials have no explicit long-range electrostatics. PET-MAD's energies favour large dipoles more than r²SCAN's do, so it probably exaggerates differences between layers. The slab's free faces can set its gap. The melt's height is fixed by an assumed volume for each oxide, which the added thickness mostly repeats.", "note": "This is one small glass. Its step scatters from glass to glass by 0.6 to 1.2 V, depending on the layer, so only the mean of many is a prediction. A state's shares are as the DFT code divides it among the atoms, and another division would give other shares.", "zero_of_the_shifts": "The blank only adds HfO₂ to HfO₂, which should shift nothing, yet its vacuum step lies 0.26 ± 0.05 V from that of the stack with no layer, for an unknown cause. So the zero of these shifts is unsure by about that much, and those from the blank were mostly more negative than the measured ones.", "threshold_shift_of_all_cells_V": {"mean": 0.104, "standard_error": 0.074, "cells": 128, "mean_from_the_stack_with_no_layer": 0.369}, "r2SCAN": {"vacuum_step_hafnia_less_silica_eV": -0.016, "slab_gap_eV": 2.701, "highest_filled_state_shares": {"O": 0.94, "Si": 0.0, "Hf": 0.06, "Lu": 0.0, "Nb": 0.0}, "lowest_empty_state_shares": {"O": 0.33, "Si": 0.03, "Hf": 0.02, "Lu": 0.01, "Nb": 0.62}, "threshold_shift_V": -1.399, "largest_force_left_eV_per_angstrom": 0.041, "dopants": {"Lu": {"effective_coordination_number": 4.83, "oxygen_bond_angstrom": 2.191, "share_of_its_oxygens_on_Si": 0.4, "share_of_its_oxygens_on_Hf": 0.55}, "Nb": {"effective_coordination_number": 4.77, "oxygen_bond_angstrom": 1.921, "share_of_its_oxygens_on_Si": 0.48, "share_of_its_oxygens_on_Hf": 0.48}}, "Si_O_Si_bridges": 38, "oxygens_on_one_Si": 19, "O_O_bonds": 0}, "structure_from_the_learned_potentials": {"cell_angstrom": [10.5, 10.5, 29.0], "elements": "O O O O O Si Si O Si Si Si O Si Si O O O Si O Si Si O O Si Si Si O O O O O Si O O O O O O O O Si O O O Si O O O O O O O O Si O O O Si Si O Si Si Si O Si O Si O O O O O Hf O O O Hf O Hf O O O O O O O Hf O O O Hf Hf O O O O Hf O O O O O O Hf Hf O Hf O Hf O O Hf O O Hf Hf O O Hf O Hf O Hf O Hf O Hf O O Hf O Hf O O Hf O O O O O O O Hf Hf Lu O O Lu O Nb O O Nb O O O O Nb Nb O Lu O O O O O Lu O", "tags": "101011000000111100101101001100010011001110100001010111001011010010110110211222221212112212212221212111111112222111222112211211122212121221211211111111111111111111111111", "positions_angstrom": [[8.726, 6.13, 12.706], [6.463, 9.793, 5.06], [4.702, 7.174, 14.446], [7.145, 3.904, 5.44], [6.709, 1.463, 15.048], [9.482, 0.707, 8.896], [5.062, 9.721, 5.898], [4.737, 3.018, 5.984], [2.286, 0.317, 5.977], [1.471, 7.931, 7.246], [6.609, 5.971, 8.333], [3.157, 4.156, 7.714], [1.278, 7.209, 10.073], [5.769, 6.896, 15.614], [1.188, 8.148, 8.788], [2.432, 2.344, 16.451], [5.326, 6.929, 7.958], [5.747, 4.28, 6.175], [10.263, 10.23, 9.962], [3.699, 2.698, 7.173], [0.137, 9.432, 11.359], [5.834, 2.666, 10.638], [3.79, 0.089, 5.341], [6.254, 3.024, 14.848], [8.681, 3.822, 6.008], [6.807, 9.943, 8.327], [9.34, 8.499, 11.551], [0.461, 10.3, 12.705], [4.597, 8.189, 5.788], [6.177, 4.528, 7.726], [0.676, 4.201, 8.352], [4.442, 2.404, 9.965], [8.748, 3.639, 7.628], [8.982, 10.395, 5.12], [10.493, 6.31, 10.43], [4.49, 7.816, 11.046], [1.889, 9.407, 6.689], [8.011, 6.479, 7.612], [9.844, 2.14, 9.523], [7.823, 0.588, 8.945], [2.195, 4.588, 8.926], [4.516, 2.015, 8.392], [3.209, 3.502, 12.813], [9.978, 0.842, 7.336], [9.97, 1.032, 5.721], [5.452, 10.163, 7.437], [8.366, 7.775, 5.297], [3.25, 3.775, 10.063], [2.732, 6.909, 6.994], [7.268, 6.397, 15.088], [0.962, 0.732, 5.113], [0.746, 0.042, 15.536], [3.3, 1.641, 10.924], [1.43, 10.281, 14.067], [9.45, 2.54, 5.361], [2.49, 1.681, 6.851], [6.841, 7.865, 11.92], [7.912, 9.303, 5.638], [8.325, 7.678, 12.484], [6.427, 8.976, 9.562], [9.066, 6.73, 6.352], [5.994, 7.72, 10.528], [4.341, 6.862, 6.648], [4.889, 5.607, 5.744], [2.557, 3.041, 11.452], [9.337, 5.275, 5.67], [9.691, 3.657, 8.958], [8.312, 8.553, 13.872], [0.046, 7.358, 6.682], [2.34, 6.032, 9.629], [8.964, 4.252, 10.294], [7.828, 9.237, 7.272], [9.543, 9.405, 22.4], [1.464, 5.962, 19.766], [3.725, 2.413, 20.214], [0.156, 0.655, 22.121], [6.875, 7.654, 23.492], [5.723, 2.405, 23.931], [4.284, 2.403, 22.411], [2.915, 9.396, 23.873], [9.373, 9.36, 20.303], [0.471, 5.905, 23.937], [1.745, 4.282, 14.972], [5.724, 5.908, 23.931], [4.679, 3.124, 15.098], [1.486, 3.078, 18.711], [6.876, 4.155, 23.497], [2.914, 5.9, 23.885], [4.12, 9.199, 20.167], [0.157, 4.153, 22.124], [9.54, 2.405, 22.403], [0.055, 6.493, 18.397], [2.878, 0.653, 21.926], [5.404, 4.153, 22.115], [2.915, 2.395, 23.89], [7.246, 3.699, 15.94], [9.542, 5.905, 22.4], [9.443, 2.384, 20.366], [0.472, 2.402, 23.94], [5.24, 5.732, 16.557], [4.834, 0.524, 17.88], [1.099, 8.353, 18.724], [6.327, 8.223, 16.465], [3.432, 1.826, 18.311], [8.547, 4.694, 14.65], [3.888, 7.59, 18.13], [5.267, 9.151, 18.472], [5.405, 7.651, 22.105], [4.286, 5.901, 22.41], [2.881, 7.641, 21.925], [8.162, 2.409, 23.869], [7.995, 7.863, 19.824], [0.144, 8.201, 16.335], [3.89, 4.046, 18.288], [1.624, 7.65, 23.51], [1.622, 4.15, 23.516], [8.131, 4.155, 21.912], [9.762, 3.174, 15.773], [2.65, 4.217, 19.886], [8.131, 0.659, 21.912], [6.872, 0.656, 23.494], [8.258, 10.085, 15.747], [8.496, 7.948, 15.951], [8.162, 9.406, 23.861], [8.476, 4.026, 19.577], [3.974, 5.901, 20.25], [8.521, 0.655, 19.746], [2.879, 4.143, 21.932], [0.472, 9.403, 23.938], [4.288, 9.401, 22.403], [9.697, 6.181, 15.318], [1.624, 0.651, 23.512], [9.717, 0.358, 17.987], [0.159, 7.656, 22.116], [5.174, 5.655, 18.505], [5.724, 9.405, 23.924], [8.163, 5.909, 23.864], [8.769, 7.528, 17.964], [8.133, 7.653, 21.909], [7.059, 9.765, 19.283], [6.203, 7.349, 19.24], [5.402, 0.655, 22.109], [0.854, 3.773, 16.896], [2.776, 7.67, 19.771], [4.125, 8.488, 13.015], [7.934, 0.918, 12.631], [6.807, 3.676, 13.468], [1.252, 6.704, 15.066], [2.384, 1.123, 13.899], [0.679, 9.857, 17.381], [1.426, 8.39, 11.206], [6.613, 6.287, 9.92], [2.877, 2.844, 14.65], [1.345, 5.743, 17.019], [2.111, 0.241, 18.077], [0.961, 5.941, 13.005], [7.8, 2.164, 18.532], [7.294, 10.374, 13.99], [10.331, 5.059, 11.912], [9.371, 3.757, 12.99], [7.696, 2.868, 11.667], [2.205, 8.838, 14.074], [1.057, 3.574, 11.277], [6.72, 4.662, 19.148], [9.194, 6.061, 20.146], [9.771, 4.563, 18.108], [8.36, 1.715, 16.584], [5.602, 9.888, 13.553]]}, "structure_after_r2SCAN": {"cell_angstrom": [10.5, 10.5, 29.0], "elements": "O O O O O Si Si O Si Si Si O Si Si O O O Si O Si Si O O Si Si Si O O O O O Si O O O O O O O O Si O O O Si O O O O O O O O Si O O O Si Si O Si Si Si O Si O Si O O O O O Hf O O O Hf O Hf O O O O O O O Hf O O O Hf Hf O O O O Hf O O O O O O Hf Hf O Hf O Hf O O Hf O O Hf Hf O O Hf O Hf O Hf O Hf O Hf O O Hf O Hf O O Hf O O O O O O O Hf Hf Lu O O Lu O Nb O O Nb O O O O Nb Nb O Lu O O O O O Lu O", "tags": "101011000000111100101101001100010011001110100001010111001011010010110110211222221212112212212221212111111112222111222112211211122212121221211211111111111111111111111111", "positions_angstrom": [[8.626, 6.171, 12.606], [6.463, 9.793, 5.06], [4.472, 7.207, 14.237], [7.145, 3.904, 5.44], [6.489, 1.517, 14.881], [9.461, 0.726, 8.885], [5.062, 9.721, 5.898], [4.737, 3.018, 5.984], [2.286, 0.317, 5.977], [1.471, 7.931, 7.246], [6.609, 5.971, 8.333], [3.157, 4.156, 7.714], [1.257, 7.212, 10.064], [5.528, 6.935, 15.418], [1.204, 8.164, 8.785], [2.171, 2.367, 16.34], [5.326, 6.929, 7.958], [5.747, 4.28, 6.175], [10.242, 10.224, 9.904], [3.699, 2.698, 7.173], [0.051, 9.435, 11.313], [5.744, 2.645, 10.645], [3.79, 0.089, 5.341], [6.051, 3.088, 14.732], [8.681, 3.822, 6.008], [6.807, 9.943, 8.327], [9.251, 8.502, 11.45], [0.305, 10.34, 12.634], [4.597, 8.189, 5.788], [6.177, 4.528, 7.726], [0.676, 4.201, 8.352], [4.362, 2.391, 9.962], [8.748, 3.639, 7.628], [8.982, 10.395, 5.12], [10.453, 6.324, 10.361], [4.384, 7.834, 10.897], [1.889, 9.407, 6.689], [8.011, 6.479, 7.612], [9.839, 2.15, 9.512], [7.804, 0.612, 8.92], [2.189, 4.594, 8.924], [4.516, 2.015, 8.392], [3.134, 3.535, 12.76], [9.978, 0.842, 7.336], [9.97, 1.032, 5.721], [5.452, 10.163, 7.437], [8.366, 7.775, 5.297], [3.218, 3.777, 10.056], [2.732, 6.909, 6.994], [7.037, 6.44, 14.917], [0.962, 0.732, 5.113], [0.492, 0.164, 15.44], [3.187, 1.634, 10.88], [1.236, 10.37, 14.021], [9.45, 2.54, 5.361], [2.49, 1.681, 6.851], [6.722, 7.874, 11.869], [7.912, 9.303, 5.638], [8.216, 7.718, 12.397], [6.422, 8.97, 9.54], [9.066, 6.73, 6.352], [5.912, 7.718, 10.472], [4.341, 6.862, 6.648], [4.889, 5.607, 5.744], [2.467, 3.046, 11.424], [9.337, 5.275, 5.67], [9.69, 3.667, 8.953], [8.18, 8.623, 13.755], [0.046, 7.358, 6.682], [2.324, 6.035, 9.633], [8.911, 4.286, 10.234], [7.828, 9.237, 7.272], [9.162, 9.449, 22.22], [1.103, 5.99, 19.678], [3.423, 2.472, 20.053], [-0.225, 0.699, 21.94], [6.494, 7.698, 23.31], [5.343, 2.449, 23.75], [3.903, 2.447, 22.23], [2.534, 9.44, 23.692], [9.01, 9.404, 20.121], [0.09, 5.949, 23.756], [1.551, 4.342, 14.88], [5.343, 5.952, 23.75], [4.49, 3.187, 15.047], [1.152, 3.089, 18.58], [6.495, 4.199, 23.316], [2.533, 5.944, 23.704], [3.771, 9.227, 19.972], [-0.224, 4.197, 21.943], [9.16, 2.449, 22.222], [-0.297, 6.476, 18.327], [2.497, 0.697, 21.745], [5.023, 4.197, 21.934], [2.534, 2.439, 23.709], [7.039, 3.75, 15.831], [9.161, 5.949, 22.218], [9.065, 2.42, 20.189], [0.091, 2.446, 23.76], [4.974, 5.781, 16.36], [4.502, 0.54, 17.68], [0.75, 8.364, 18.558], [6.055, 8.272, 16.258], [3.124, 1.831, 18.18], [8.351, 4.739, 14.559], [3.523, 7.632, 17.924], [4.915, 9.171, 18.285], [5.024, 7.695, 21.924], [3.906, 5.945, 22.229], [2.5, 7.685, 21.744], [7.782, 2.453, 23.688], [7.631, 7.917, 19.65], [-0.13, 8.314, 16.122], [3.53, 4.085, 18.099], [1.243, 7.694, 23.329], [1.241, 4.194, 23.336], [7.751, 4.199, 21.731], [9.54, 3.214, 15.63], [2.314, 4.252, 19.72], [7.75, 0.703, 21.73], [6.491, 0.7, 23.313], [7.981, 10.126, 15.631], [8.236, 7.996, 15.817], [7.782, 9.45, 23.68], [8.109, 4.047, 19.408], [3.63, 5.947, 20.051], [8.147, 0.69, 19.584], [2.498, 4.187, 21.752], [0.092, 9.447, 23.757], [3.908, 9.445, 22.222], [9.482, 6.218, 15.228], [1.243, 0.695, 23.331], [9.407, 0.419, 17.859], [-0.221, 7.7, 21.935], [4.83, 5.675, 18.307], [5.343, 9.449, 23.743], [7.783, 5.953, 23.682], [8.491, 7.598, 17.815], [7.753, 7.697, 21.728], [6.688, 9.791, 19.129], [5.866, 7.372, 19.004], [5.021, 0.699, 21.928], [0.593, 3.821, 16.771], [2.44, 7.699, 19.594], [3.867, 8.546, 12.852], [7.782, 0.937, 12.526], [6.638, 3.732, 13.359], [1.044, 6.786, 15.025], [2.19, 1.197, 13.797], [0.361, 9.894, 17.271], [1.371, 8.405, 11.205], [6.577, 6.28, 9.914], [2.692, 2.909, 14.588], [1.054, 5.788, 16.95], [1.796, 0.251, 17.977], [0.859, 6.019, 12.938], [7.45, 2.189, 18.346], [7.075, 10.409, 13.865], [10.239, 5.102, 11.871], [9.248, 3.804, 12.915], [7.62, 2.893, 11.621], [2.019, 8.934, 14.057], [0.979, 3.6, 11.236], [6.353, 4.667, 18.962], [8.812, 6.089, 19.972], [9.452, 4.571, 17.957], [8.131, 1.748, 16.44], [5.4, 9.91, 13.381]]}, "run_times": ["melt and quench of 2 cells with the learned potential PET-MAD, 64 runs (168 atoms): 2,389 to 7,216 s each on 4 vCPUs (AMD EPYC, Intel Xeon).", "r²SCAN relaxation, 128 runs (168 atoms): 129 to 948 s each on 16 vCPUs (AMD EPYC, Intel Xeon).", "HSE06 single point, 4 runs (168 atoms): 418 to 875 s each on 16 vCPUs (AMD EPYC, Intel Xeon)."]}